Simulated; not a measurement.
{"formula": "Li10B14O25Cl2", "space_group": "F23", "property": "Bader charges", "method": {"name": "r²SCAN, with Bader's analysis of the density", "program": "our DFT code", "known_error": "In our tests on over 100 crystals, our DFT code's and VASP's mean charges of an element differed by 0.01 e in the median, and by about 0.3 e at most, in perchlorates, where our DFT code's match a calculation with all the electrons."}, "notes": ["Sites are numbered by element in the order of the structure's list, and are given only where an element's atoms differ by 0.05 e or more.", "A Bader charge is not an oxidation state: in a salt it's usually smaller, and in an alloy it also counts how the atoms share the space.", "Our own script averages the atoms' charges, and gives any maximum of the density on a bond between two like atoms of a non-metal or metalloid to those atoms.", "The remaining notes are on the crystal's structure and ground state.", "The gap in r²SCAN is typically 20 to 30% too narrow, by our tests."], "values": {"mean_charges_e": {"Li": 0.91, "B": 2.43, "O": -1.65, "Cl": -0.89}, "charges_of_unlike_sites_e": {"O1": -1.56, "O2": -1.65, "O3": -1.66}, "mean_basin_volumes_Å3": {"Li": 3.2, "B": 1.3, "O": 13.2, "Cl": 30.9}}, "structure": {"cell": {"a": 12.093}, "sites": [["Li", "16e", 0.1153, 0.1153, 0.1153], ["Li", "24f", 0.2929, 0, 0], ["B", "16e", 0.3309, 0.3309, 0.3309], ["B", "16e", 0.8507, 0.8507, 0.8507], ["B", "24g", 0.5007, 0.25, 0.25], ["O", "4c", 0.25, 0.25, 0.25], ["O", "48h", 0.0677, 0.1507, 0.7719], ["O", "48h", 0.0702, 0.2316, 0.3477], ["Cl", "4a", 0, 0, 0], ["Cl", "4b", 0.5, 0.5, 0.5]], "relaxed_in": "r²SCAN", "starting_structure": "a calculated one from the Materials Project"}, "ground_state": {"method": "r²SCAN", "program": "our DFT code", "energy_above_hull_meV_per_atom": 0, "magnetic_order": "none"}, "run_times": {"this_property": ["Our DFT code, r²SCAN single point with Bader charges (51 atoms, 5×5×5 k-mesh): 19 s on 16 vCPUs (AMD EPYC)."]}}